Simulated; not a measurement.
{"formula": "Bi2TeSe2", "space_group": "R-3m", "property": "self-trapping of a carrier as a small polaron", "of": {"carrier": "hole"}, "method": {"name": "r²SCAN+rVV10 supercell at one k-point, searched from several distortions in PBEsol, with the carrier's self-interaction avoided by taking its energy from an orbital of the distorted, neutral cell and its forces from a run with a twentieth of it", "program": "VASP 6.6.1, with our DFT code for the permittivities", "known_error": "In 34 cases in oxides and halides, of which only three were free holes, it agreed with measurement on whether a carrier traps itself."}, "notes": ["A starting distortion around a single atom was calculated for Se, Bi and Te.", "The values leave out spin–orbit coupling.", "The remaining notes are on the crystal's structure and ground state.", "The ground state's two gaps alone don't show whether spin–orbit coupling has inverted the bands.", "Without spin–orbit coupling, the gap in r²SCAN+rVV10 of a compound of Pb, Bi or Po can be far wider than the real one, as it is in PbTe and Bi₂Te₃.", "With spin–orbit coupling a gap in r²SCAN+rVV10 is usually too narrow, unless the bands are inverted, so it needn't be nearer the real one than the gap without."], "caution": "The crystal's structure or ground state is in some doubt; see the notes after the results.", "structure": {"cell": {"a": 4.236, "c": 29.873}, "sites": [["Bi", "6c", 0, 0, 0.4043], ["Te", "3a", 0, 0, 0], ["Se", "6c", 0, 0, 0.2122]], "relaxed_in": "r²SCAN+rVV10", "starting_structure": "a calculated one from the Materials Project"}, "values": {"trapping_energy_eV": 0.0}, "ground_state": {"method": "r²SCAN+rVV10", "program": "our DFT code", "energy_above_hull_meV_per_atom": 41, "magnetic_order": "none"}, "notes_on_the_results": {"notes": ["The supercell has 50 atoms, and its images lie 11.2 Å apart. In that cell, at one mean-value k-point, away from Γ, VASP relaxed five starting distortions with PBEsol, in which none bound the hole, and then the likeliest of them with r²SCAN+rVV10. In r²SCAN+rVV10, at that k-point, the undistorted cell's highest filled orbital is 70% on Se, 22% on Bi and 8% on Te, counting only what lies within spheres about the atoms.", "No self-trapped hole was found. From the likeliest starting structure it spread too far to count as localised in both functionals, even when the forces that it exerts on the atoms were artificially increased. So the trapping energy is given as 0. A large polaron, wider than the cell, isn't ruled out.", "The remaining notes are on the crystal's structure and ground state.", "Another structure of this formula, one from the Materials Project in space group R3m, lies 40 meV per atom below the crystal."]}, "run_times": {"this_property": ["Our DFT code, r²SCAN single point, 2 runs (5 atoms): 6 s (81 k-points) and 6 s (338 k-points) on 4 vCPUs (Intel Xeon).", "Our DFT code, r²SCAN single point with band energies, 3 runs (5 atoms, 81 k-points): from 6 s (bands at 22 k-points) to 8 s (bands at 59 k-points) on 4 vCPUs (Intel Xeon), summing to 21 s.", "Our DFT code, r²SCAN DFPT Γ-point phonons, permittivity and Born charges with their ground state (5 atoms, 200 k-points, 1,350-point k-mesh for the density and further k-points of its own for the field's response): 44 s on 16 vCPUs (AMD EPYC).", "pydefect, finite-size charge corrections: 2 s on 4 vCPUs (Intel Xeon)."]}}